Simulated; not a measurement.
{"formula": "MgCu", "space_group": "Pm-3m", "property": "orbital make-up of the electronic states", "method": {"name": "r²SCAN, with Löwdin's projections of the states", "program": "our DFT code", "known_error": "In our tests on 61 crystals, our DFT code and VASP agreed within 0.05 eV on a centre and 1 point on a share nine times in ten, but another choice of orbitals often changes a share by 10 to 60% of itself, and typically moves a centre by 0.1 eV, or by 0.3 for an early metal's d and 0.7 for a metal's p."}, "notes": ["Our DFT code projects the states on free atoms' orbitals, made orthogonal by Löwdin's method, and our own script averages over energy, so counts and shares are approximate.", "A shell's centre is the mean energy of the middle 80% of its filled states, over all its element's atoms, and its marks are the means around their 10% and 90% points. Its count includes its share of the bonds, so a formally empty shell has one too.", "Energies are from the Fermi level, and states are counted down to −12 eV. A shell may have gaps between its marks, so its centre is a mean and needn't be a level. Weight in a distant band can pull a mark far out, and the centre too.", "Densities of states are of both spins, and are converged to about 5%, except beside narrow peaks and in dips. Those at the Fermi level are averaged over about 0.1 eV, so beside a steep edge they take in its tail."], "caution": "Some of these results are doubtful; see the notes after them.", "values": {"filled_shells": {"Cu 3d": {"electrons_per_atom": 9.9, "centre_eV": -3.18, "lower_mark_eV": -3.8, "upper_mark_eV": -2.6}}, "states_at_the_fermi_level_per_eV_per_atom": 0.28, "mean_states_per_eV_per_atom_in_ranges_from_the_fermi_level": {"−1.5 to 0 eV": 0.33, "−0.3 to 0 eV": 0.3, "0 to 0.3 eV": 0.27, "0 to 1.5 eV": 0.26}, "shares_at_the_fermi_level_percent": {"Cu 3d": 10, "the rest": 90}, "states_at_the_fermi_level_per_eV_per_atom_of_its_element": {"Cu 3d": 0.054}}, "structure": {"cell": {"a": 3.119}, "sites": [["Mg", "1a", 0, 0, 0], ["Cu", "1b", 0.5, 0.5, 0.5]], "relaxed_in": "r²SCAN", "starting_structure": "a calculated one from the Open Quantum Materials Database"}, "ground_state": {"method": "r²SCAN", "program": "our DFT code", "energy_above_hull_meV_per_atom": 50, "magnetic_order": "none"}, "notes_on_the_results": {"notes": ["Within 1.5 eV of the Fermi level the density of states, per eV and atom and averaged over about 0.1 eV, is highest (0.37) at −1.05 eV. Within 1.5 eV of the Fermi level it is lowest (0.24) at +1.40 eV.", "The rest of the states lies in shells that aren't named, such as most elements' outer s, or in no orbital, as between the atoms. At the Fermi level it is so large that the named shells are a poor description. Most metals' empty p shells aren't projected on, so their neighbours' counts and shares take in part of that weight.", "The remaining notes are on the crystal's structure and ground state.", "The crystal's relaxation began in space group Pmma with 4 atoms in the primitive cell, and ended within 0.03 Å of the higher symmetry of space group Pm-3m.", "Learned potentials relaxed some other structures of this formula and put them higher, and DFT didn't calculate them, so one may still be lower."]}, "run_times": {"this_property": ["Our DFT code, r²SCAN single point with density of states (2 atoms, 11×11×11 k-mesh, 21×21×21 k-mesh for the density of states): 5 s on 4 vCPUs (AMD EPYC)."]}}